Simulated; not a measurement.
{"formula": "LaAsTe", "space_group": "Pnma", "property": "Seebeck coefficient against doping and temperature", "of": {"carriers": "holes"}, "method": {"name": "Boltzmann equation at a constant relaxation time, on HSE06's bands with spin–orbit coupling, as our own script fitted them to its levels and r²SCAN's", "program": "The DFT code and BoltzTraP2 26.3.1", "known_error": "In our tests on 16 doped crystals with gaps under 1 eV in r²SCAN, it missed 66 measured coefficients by 20 μV/K in the median, and nine in ten by under 70. Our checks add no k-points between the lines that a note describes, so a value can occasionally be off by several times what they show, above all where many bands cross near an edge, as in a supercell."}, "notes": ["The undoped values hang on the gap, and the coefficient above all on the assumption that electrons and holes have the same relaxation time. At 300 K they hold only for a perfect crystal, since a real one's defects can outnumber so few carriers.", "Each mass is that of one parabolic band with as many holes and the same conductivity or Seebeck coefficient. Those are of the holes alone, and count the undoped crystal's own among them.", "The values without an axis are for grains of all orientations side by side.", "While one sign of carrier conducts, the coefficient depends on how the relaxation time changes with energy, and not on its length. The second set of values has scattering in proportion to the density of states, which in doped crystals missed measurements by more, nearly always falling short, and sometimes had the wrong sign.", "The highest power factor is sought among the dopings of 10¹⁷ to 10²¹ per cm³ that give the coefficient the carriers' own sign, and leave the Fermi level within 0.5 eV of the gap.", "Doping only moves the Fermi level in the static crystal's bands, which is crude at 10²¹ per cm³. Phonon drag and polarons are left out, and whether the crystal can be so doped or so heated isn't calculated."], "caution": "Some of these results are doubtful; see the notes after them.", "structure": {"cell": {"a": 7.902, "b": 4.179, "c": 10.343}, "sites": [["La", "4c", 0.2233, 0.25, 0.1559], ["As", "4c", 0.0879, 0.25, 0.4615], ["Te", "4c", 0.0919, 0.25, 0.8491]], "relaxed_in": "r²SCAN+rVV10", "starting_structure": "a measured one from the Crystallography Open Database"}, "values": {"net_doping_per_cm3": [1e+18, 1e+19, 1e+20, 1e+21], "seebeck_coefficient_microvolt_per_K": {"300 K": [495, 300, 121, 26], "600 K": [178, 368, 190, 48], "900 K": [5, 187, 229, 67]}, "seebeck_coefficient_with_scattering_by_density_of_states_microvolt_per_K": {"300 K": [439, 248, 88, 40], "600 K": [-162, 284, 146, 50], "900 K": [-148, -25, 178, 58]}, "seebeck_coefficient_by_axis_microvolt_per_K": {"a": {"300 K": [480, 285, 107, -2], "600 K": [249, 348, 164, 12], "900 K": [77, 219, 196, 28]}, "b": {"300 K": [503, 308, 128, 32], "600 K": [180, 380, 203, 59], "900 K": [-11, 186, 244, 80]}, "c": {"300 K": [535, 337, 142, 34], "600 K": [16, 388, 220, 53], "900 K": [-68, 129, 253, 67]}}, "conductivity_over_relaxation_time_1e18_per_ohm_m_s": {"300 K": [0.078, 0.77, 7.2, 41], "600 K": [0.15, 0.67, 6.2, 40], "900 K": [0.89, 1.0, 5.5, 39]}, "conductivity_over_relaxation_time_by_axis_1e18_per_ohm_m_s": {"a": {"300 K": [0.11, 1.1, 9.2, 25], "600 K": [0.17, 0.82, 7.1, 25], "900 K": [0.8, 1.0, 5.6, 24]}, "b": {"300 K": [0.1, 1.0, 9.8, 71], "600 K": [0.22, 0.95, 9.0, 71], "900 K": [1.4, 1.6, 8.4, 70]}, "c": {"300 K": [0.022, 0.22, 2.5, 26], "600 K": [0.077, 0.25, 2.5, 24], "900 K": [0.51, 0.51, 2.5, 22]}}, "undoped_seebeck_coefficient_microvolt_per_K": {"300 K": -143, "600 K": -51, "900 K": -20}, "undoped_seebeck_coefficient_with_scattering_by_density_of_states_microvolt_per_K": {"300 K": -564, "600 K": -273, "900 K": -158}, "undoped_seebeck_coefficient_by_axis_microvolt_per_K": {"a": {"300 K": 43, "600 K": 45, "900 K": 56}, "b": {"300 K": -144, "600 K": -57, "900 K": -37}, "c": {"300 K": -481, "600 K": -198, "900 K": -90}}, "undoped_conductivity_over_relaxation_time_1e18_per_ohm_m_s": {"300 K": 0.0013, "600 K": 0.15, "900 K": 0.9}, "undoped_conductivity_over_relaxation_time_by_axis_1e18_per_ohm_m_s": {"a": {"300 K": 0.0015, "600 K": 0.15, "900 K": 0.8}, "b": {"300 K": 0.0017, "600 K": 0.21, "900 K": 1.4}, "c": {"300 K": 0.00081, "600 K": 0.089, "900 K": 0.52}}, "undoped_carriers_of_each_sign_per_cm3": {"300 K": 6400000000000000.0, "600 K": 9e+17, "900 K": 6.9e+18}, "fermi_level_below_the_valence_band_top_eV": {"300 K": [-0.08, -0.02, 0.07, 0.29], "600 K": [-0.2, -0.1, 0.03, 0.29], "900 K": [-0.23, -0.19, -0.02, 0.29]}, "conductivity_mass_in_electron_masses": {"300 K": [0.36, 0.37, 0.39, 0.69], "600 K": [0.42, 0.43, 0.45, 0.7], "900 K": [0.49, 0.5, 0.52, 0.73]}, "seebeck_mass_in_electron_masses": {"300 K": [1.0, 1.0, 0.98, 0.85], "600 K": [0.97, 0.97, 0.95, 0.81], "900 K": [null, 0.93, 0.92, 0.76]}, "highest_power_factor_over_relaxation_time_1e10_W_per_m_K2_s": {"300 K": 11, "600 K": 23, "900 K": 33}, "doping_at_that_power_factor_per_cm3": {"300 K": 6e+19, "600 K": 1e+20, "900 K": 2e+20}, "seebeck_coefficient_at_that_power_factor_microvolt_per_K": {"300 K": 157, "600 K": 164, "900 K": 167}, "gap_of_these_bands_eV": 0.39}, "ground_state": {"method": "r²SCAN+rVV10", "program": "dft", "energy_above_hull_meV_per_atom": 0, "magnetic_order": "none"}, "notes_on_the_results": {"notes": ["The bands are r²SCAN's, corrected by a fit to HSE06's own levels at 38 k-points. Near the edges the fit misses a point that is left out of it by about 3 meV, on average.", "The bands have a gap of 0.39 eV, against a gap of 0.21 eV in r²SCAN with spin–orbit coupling. HSE06 was made self-consistent on a thin k-mesh, which can widen a narrow gap by about 0.05 eV. HSE06 places f bands only roughly, so these results would be unreliable if the narrow f bands of La lay near a band edge, which this calculation doesn't tell.", "Within 0.3 eV of their top, the valence bands have maxima at a point near k = (0.31, 0, 0) (2 valleys) and at the zone-boundary point k = (0.5, 0, 0.5) (one valley, 0.04 eV lower). Here k is in the reciprocal axes of the conventional cell. Valleys with a barrier of under 15 meV between them count as one. Where two bands cross, the interpolation can make the crossing look like a valley.", "The sums count the calculated bands' states within 1.2 eV of the band edges, with BoltzTraP2's limit on the Fermi function's argument (fd._FD_XMAX) set to 60. For the second set, our script finds the mean squared velocity at each energy in bins of 0.005 meV, on up to eight randomly shifted k-meshes.", "BoltzTraP2 interpolated the bands from 489 k-points that symmetry leaves distinct, and misses further points near the edges by about 2 meV. The crystal's lattice planes lie up to 10.3 Å apart, so each k-point near a band edge was put on a line of 12 across the zone, at right angles to those planes. As a check, the sums were repeated with lines of half as many, and with a Fourier series that is smoother from one line to the next, each time with other random shifts. That changes the given tables of Seebeck coefficients and conductivities by 5% or less, with a coefficient's size taken as at least 86 μV/K and at most 500. A Seebeck mass is also null where the coefficient is under 10 μV/K in size.", "The undoped crystal's own electrons and holes change the coefficient by 10 μV/K or more up to 10¹⁹ per cm³ at 600 K and up to 10¹⁹ at 900 K, and the second set's often at heavier doping and lower temperature too. Those values hang on the gap, and on giving electrons and holes the same relaxation time.", "The remaining notes are on the crystal's structure and ground state.", "In r²SCAN+rVV10, a gap as narrow as this crystal's is often half the real one, or less."]}, "run_times": {"this_property": ["r²SCAN single point, 2 runs (12 atoms): 9 s (36 k-points) and 25 s (120 k-points) on 4 vCPUs (AMD EPYC).", "r²SCAN single point with band energies (12 atoms, 72 k-points, bands at 75 k-points): 13 s on 16 vCPUs (AMD EPYC).", "r²SCAN single point with band energies, 2 runs (12 atoms, 72 k-points, bands at 11 k-points): 17 to 18 s each on 4 vCPUs (AMD EPYC).", "r²SCAN+SOC single point with band energies, 8 runs (12 atoms, 60 k-points): from 17 s (bands at 5 k-points) to 67 s (bands at 82 k-points) on 16 vCPUs (AMD EPYC), summing to 5.0 min.", "Gaussian-process model of a hybrid's correction to the bands, 3 runs: 1 to 2 s each on 4 vCPUs (AMD EPYC), summing to 5 s.", "HSE06+SOC single point with band energies, 4 runs (12 atoms, 18 k-points, light settings): from 81 s (bands at 6 k-points) to 2.1 min (bands at 9 k-points) on 32 vCPUs (AMD EPYC), summing to 6.7 min.", "r²SCAN+SOC single point with band energies, 3 runs (12 atoms, 60 k-points): from 48 s (bands at 62 k-points) to 71 s (bands at 61 k-points) on 16 vCPUs (Intel Xeon), summing to 2.9 min.", "BoltzTraP2, band interpolation and Boltzmann transport, 3 runs (12 atoms, 8 bands): from 14 s (489 irreducible k-points) to 20 s (429 irreducible k-points) on 4 vCPUs (Intel Xeon), summing to 52 s.", "BoltzTraP2, band interpolation and search for valleys (12 atoms, 8 bands, 310 irreducible k-points): 9 s on 4 vCPUs (Intel Xeon).", "Together these used 5.9 vCPU-hours."]}}